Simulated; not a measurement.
{"formula": "BaLaON", "space_group": "Pmc2_1", "property": "elastic stiffness", "method": {"name": "r²SCAN, from the stresses under strains of about 1% with the atoms relaxed, at 0 K", "program": "dft", "known_error": "In our tests of r²SCAN on semiconductors and insulators without moments, the bulk modulus was typically 6% from the measured one (167 crystals), and the shear modulus 4%, mostly too high (57)."}, "notes": ["The constants are the independent ones, in Voigt's notation, with x along a and y in the plane of a and b.", "The first three moduli are a polycrystal's, as Hill's means of Reuss's and Voigt's bounds, and they give the sound speeds and the Debye temperature. The hydrostatic bulk modulus is a single crystal's, in the limit of zero pressure. The minimum conductivity is Cahill's estimate of what vibrations alone would carry in the same solid fully disordered, at high temperature, and isn't the crystal's.", "An elastically stable crystal can still have unstable vibrations.", "The remaining notes are on the crystal's structure and ground state.", "The gap in r²SCAN is typically 20 to 30% too narrow, by our tests."], "caution": "Some of these results are doubtful; see the notes after them.", "structure": {"cell": {"a": 4.353, "b": 7.553, "c": 5.715}, "sites": [["Ba", "2a", 0, 0.1702, 0], ["La", "2b", 0.5, 0.3409, 0.5087], ["O", "2a", 0, 0.194, 0.4737], ["N", "2b", 0.5, 0.3583, 0.926]], "relaxed_in": "r²SCAN", "starting_structure": "a calculated one from the Open Quantum Materials Database"}, "values": {"bulk_modulus_GPa": 57.2, "shear_modulus_GPa": 13.4, "young_modulus_GPa": 37.4, "poisson_ratio": 0.39, "elastically_stable": true, "elastic_constants_GPa": {"C11": 93.5, "C12": 69.9, "C13": 53.1, "C22": 84.4, "C23": 53.9, "C33": 50.3, "C44": 26.9, "C55": 32.4, "C66": 7.2}, "density_g_per_cm3": 5.41, "hydrostatic_bulk_modulus_GPa": 49.8, "bulk_modulus_bounds_GPa": [49.8, 64.7], "shear_modulus_bounds_GPa": [10.2, 16.7], "universal_anisotropy_index": 3.5, "bulk_over_shear_modulus": 4.26, "young_moduli_along_x_y_z_GPa": [31.1, 22.1, 13.9], "linear_compressibilities_along_x_y_z_per_TPa": [-0.67, -2.36, 23.1], "longitudinal_sound_speed_km_per_s": 3.73, "transverse_sound_speed_km_per_s": 1.58, "mean_sound_speed_km_per_s": 1.78, "debye_temperature_K": 185, "minimum_lattice_thermal_conductivity_W_per_m_K": 0.47}, "ground_state": {"method": "r²SCAN", "program": "dft", "energy_above_hull_meV_per_atom": 85, "magnetic_order": "none"}, "notes_on_the_results": {"notes": ["The crystal is so anisotropic that its polycrystal's shear modulus, and what follows from that, is only a rough guide."]}, "run_times": {"this_property": ["r²SCAN relaxation in a fixed cell for the elastic constants, 6 runs (8 atoms, 96 k-points): from 11 s (5 steps) to 16 s (6 steps) on 16 vCPUs (AMD EPYC), summing to 78 s.", "r²SCAN relaxation in a fixed cell for the elastic constants (8 atoms, 96 k-points, 2 steps): 12 s on 4 vCPUs (AMD EPYC).", "Together these used 22 vCPU-minutes."]}}